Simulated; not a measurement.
{"series": "the O 1s line of O that is bonded to two Hf and one Mo at an interface, from that of the monoclinic HfO₂(010) there, by the stack", "what_changes": "the stack, and the atom's own place and strain", "about": "These values are gathered from the members' own records, and the series may have further members that aren't given here. A pair of members is compared in the methods that have both. The methods disagree on it if two put it in opposite orders, each by more than any stated margin, and it's otherwise too close to tell if one is within that margin. Signs are counted likewise. A percentage is null where the mean size is within the margin. Agreement between methods doesn't show that they're right.", "quantities": [{"quantity": "its shift, in eV", "methods_and_checks": ["XPS binding energies by ΔSCF in VASP 6.6.1, with plane waves to 420 eV and PAW potentials, in the meta-GGA r²SCAN, the meta-GGA LAK and the GGA PBEsol, each self-consistent. A binding energy is the total energy with one core electron taken from one atom, less the ground state's, with the atoms held. The valence electrons relax about the hole. The hole is spherical and has no spin, and the other core electrons are frozen, so there are no multiplets, spin–orbit splittings, satellites or widths. The structures were relaxed beforehand in our DFT code's r²SCAN. The runs have the one k-point (¼, ¼, 0), 0.2 eV of Gaussian smearing and no spin. The electron goes to the Fermi level, so the cell stays neutral. The hole's periodic images are removed by this study's own model of a Gaussian charge between grounded plates, with the oxide's calculated optical permittivity. The metal's electrons screen the hole, partly on its own atom, whose gain is counted in the bands within about 1 eV of the Fermi level. Holes are made only in the metal and within about 5.5 Å of it, since in so small a cell a further one and its images can pull the oxide's conduction band down to the Fermi level. Each binding energy is calculated as a difference from the same line in a gas, and put on an absolute scale by the measured O 1s at 539.9 eV in H₂O (as given in Huang, J. Chem. Theory Comput., 20, 7990, 2024). A shift uses no measured value. Against measurements, this study's HSE06 values (r²SCAN's at metals) were off on average by 0.32 eV (28.4%) in 55 shifts of atoms at interfaces or defects (with the right sign in 50 of the 51 of 0.3 eV or more), 0.33 eV (12.1%) in 16 shifts between layers (with the right sign in 16 of the 16 of 0.3 eV or more) and 0.42 eV (42% of a typical shift of 1 eV) in 38 lines counted from another element's or from a metal's Fermi level. Our marks are 25% with nine right signs in ten for each of the first two groups, and 0.5 eV for the third. By those, the first misses. Without GeO₂'s values, whose miss led us to change Ge's PAW file, the first group was 0.29 eV (26.6%) off, and the first misses. 49 more measured values have no calculated one. A measured peak's assignment to a bonding is itself often inferred, and some were measured on another shell, as Ga's and Ge's 3d. Of the shifts in the first two groups, O's 12 were 0.50 eV (32.1%) off. As a test of the frozen core, HSE06's shifts between gas molecules were set against all-electron ΔSCF in PySCF: O 1s was, on average over 15 shifts, 0.02 eV (1%) off. Each value is one atom's, in one small model, and atoms of one bonding differ by a few tenths of an eV in a glass. The core is frozen but for the hole."], "members": [{"member": "O248 in a stack of monoclinic HfO₂(010) between Mo(110) electrodes with 5.6 more O per nm², 2.1 Å into the monoclinic HfO₂(010) from the electrode's outer plane at interface 1", "note": "At a gate the oxide's mean line has the screening of up to three holes, which the metal screens unevenly, so it's uncertain by a few tenths of an eV.", "r²SCAN": -1.05, "LAK": -1.1, "PBEsol": -0.94}, {"member": "O79 in a stack of monoclinic HfO₂(010) between Mo(110) electrodes with 5.6 more O per nm², 1.9 Å into the monoclinic HfO₂(010) from the electrode's outer plane at interface 1", "note": "At a gate the oxide's mean line has the screening of up to three holes, which the metal screens unevenly, so it's uncertain by a few tenths of an eV.", "r²SCAN": -0.61, "LAK": -0.67, "PBEsol": -0.51}, {"member": "O80 in a stack of monoclinic HfO₂(010) between Mo(110) electrodes, 2.1 Å into the monoclinic HfO₂(010) from the electrode's outer plane at interface 1", "note": "At a gate the oxide's mean line has the screening of up to three holes, which the metal screens unevenly, so it's uncertain by a few tenths of an eV.", "r²SCAN": -0.91, "LAK": -0.99, "PBEsol": -0.79}], "agreement": {"margin": 0.1, "all methods": {"on_each_member's_sign": {"agree": 3, "disagree": 0}, "on_each_pair's_order": {"agree": 3, "disagree": 0}}, "LAK against r²SCAN": {"on_each_member's_sign": {"agree": 3, "disagree": 0}, "on_each_pair's_order": {"agree": 3, "disagree": 0}, "mean_difference": -0.0633, "mean_absolute_difference_as_percent_of_the_mean_size": 7.4, "mean_absolute_difference_in_changes_between_members_as_percent_of_their_mean_size": 6.8}, "PBEsol against r²SCAN": {"on_each_member's_sign": {"agree": 3, "disagree": 0}, "on_each_pair's_order": {"agree": 3, "disagree": 0}, "mean_difference": 0.11, "mean_absolute_difference_as_percent_of_the_mean_size": 12.8, "mean_absolute_difference_in_changes_between_members_as_percent_of_their_mean_size": 4.5}}}]}